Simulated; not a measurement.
{"formula": "Li3Ce2ZrS6", "space_group": "C2/m", "property": "relaxed structure and formation energy", "method": {"name": "r²SCAN", "program": "dft", "known_error": "On compounds other than oxides and halides in our tests, it missed measured formation enthalpies by 0.06 eV per atom and volumes by 1.6% on average. Its competing phases and elements may have used any of our builds. Put on one zero, their energies agreed within 0.13 meV per atom in nine of ten, but about one magnetic run in fifty ended in another state."}, "notes": ["A learned potential took the relaxation's first steps, and DFT finished it. No distortion of lower symmetry was looked for, except any that an order of spins or orbitals brings, so the crystal may be unstable against one.", "The hull is built from a list of measured and predicted phases of these elements, in the same method. Most of those were relaxed by a learned potential and then loosely by DFT, which in a few left the potential's cell as it was.", "In our tests the cohesive energies of 22 transition metals missed by 0.4 eV per atom on average, and a compound carries its elements' errors in proportion.", "The states at the Fermi level are averaged over about 0.1 eV.", "A label such as Li1 counts that element's sites, in the structure's order.", "The formation energy is relative to bcc Li, fcc Ce, ω-Zr (lower in r²SCAN than its usual form) and orthorhombic S₈.", "Our list of phases has no other structure of this formula, so none was compared.", "r²SCAN leaves the 4f electron of trivalent Ce at the Fermi level, which can make an insulator a metal. A partly filled 4f shell has several states in r²SCAN, and a calculation can end in one that is up to 0.1 eV per atom above the lowest.", "r²SCAN can give a metal moments that are too large, or that the real one lacks, and can choose the wrong order.", "The moment on Ce is the spin alone, without the orbital moment, which opposes the spin and is usually larger."], "structure": {"cell": {"a": 6.817, "b": 11.915, "c": 6.558, "beta": 109.4}, "sites": [["Li", "2a", 0, 0, 0], ["Li", "4g", 0, 0.3548, 0], ["Ce", "4h", 0, 0.1691, 0.5], ["Zr", "2d", 0, 0.5, 0.5], ["S", "4i", 0.2676, 0, 0.7484], ["S", "8j", 0.2364, 0.347, 0.7555]], "relaxed_in": "r²SCAN", "before_relaxation": {"source": "a calculated one from the Alexandria database", "space_group": "C2/m", "cell": {"a": 6.752, "b": 11.739, "c": 6.588, "beta": 109.57}, "sites": [["Li", "2a", 0, 0, 0], ["Li", "4g", 0, 0.3465, 0], ["Ce", "4h", 0, 0.1681, 0.5], ["Zr", "2d", 0, 0.5, 0.5], ["S", "4i", 0.2658, 0, 0.7509], ["S", "8j", 0.2411, 0.3434, 0.7561]]}}, "values": {"formation_energy_eV_per_atom": -1.917, "energy_above_hull_meV_per_atom": 68, "cohesive_energy_eV_per_atom": 4.92, "band_gap_eV": 0.0, "states_at_fermi_level_per_eV_per_atom": 0.4, "unenhanced_sommerfeld_coefficient_mJ_per_K2_per_mol_of_atoms": 0.94, "density_g_per_cm3": 3.86, "volume_Å3_per_atom": 20.93, "magnetic_order": "antiferromagnetic", "kind_of_order_is_decided_in_this_method": true, "net_moment_μB_per_formula_unit": 0.0, "dimensions_of_bonding": 3, "is_polar": false, "nearest_neighbours_Å": {"Li–S": 2.55, "Zr–S": 2.62, "Ce–S": 2.84}, "neighbours": {"Li1": "6 S (4 at 2.68 and 2 at 2.84 Å) [LiS₆ octahedron, angles 85 to 95°]", "Li2": "6 S (2 at 2.55, 2 at 2.63 and 2 at 3.11 Å) [LiS₆ octahedron, uneven bonds, angles 79 to 94°]", "Ce": "6 S (4 at 2.84 and 2 at 2.85 Å) [CeS₆ octahedron, angles 83 to 93°]", "Zr": "6 S (2 at 2.62 and 4 at 2.63 Å) [ZrS₆ octahedron]", "S1": "3 Li (2 at 2.55 and 1 at 2.84 Å), 1 Zr at 2.62 Å and 2 Ce at 2.84 Å", "S2": "3 Li (1 at 2.63, 1 at 2.68 and 1 at 3.11 Å), 1 Zr at 2.63 Å and 2 Ce at 2.84 and 2.85 Å"}, "shortest_distances_of_other_pairs_Å": {"Li–Li": 3.46, "Li–Zr": 3.71, "Li–Ce": 3.85, "Ce–Ce": 3.92, "Ce–Zr": 3.94}, "lowest_mixture_of_other_formulas": [{"formula": "LiCeS2", "space_group": "Pnma", "share_of_atoms": 0.667, "formation_energy_eV_per_atom": -2.09, "structure_is_by_analogy": true}, {"formula": "LiZrS2", "space_group": "P6_3/mmc", "share_of_atoms": 0.333, "formation_energy_eV_per_atom": -1.772, "structure_is_from": "Alexandria"}], "energy_above_that_mixture_meV_per_atom": 68}, "notes_on_the_results": {"notes": ["Through its 6 S, each Li shares edges with 6 Li, 4 Ce and 2 Zr, and corners with 4 Ce and 2 Zr. Through its 6 S, Ce shares edges with 6 Li, 3 Ce and 3 Zr, and corners with 6 Li. Through its 6 S, Zr shares edges with 6 Li and 6 Ce, and corners with 6 Li."]}, "run_times": {"relaxation_and_ground_state": ["The learned potential PET-MAD, first guess at the structure, which DFT may not use (12 atoms): 15 s on 4 vCPUs (Intel Xeon).", "r²SCAN single point (12 atoms, 36 k-points, spin-polarised): 1.8 min on 4 vCPUs (Intel Xeon).", "r²SCAN single point, 14 runs (spin-polarised): from 50 s (12 atoms, 192 k-points, light settings) to 9.4 min (24 atoms, 180 k-points) on 16 vCPUs, summing to 40 min.", "r²SCAN relaxation, 3 runs (spin-polarised): from 3.4 min (24 atoms, 90 k-points, 7 steps) to 11 min (12 atoms, 360 k-points, 7 steps) on 16 vCPUs (Intel Xeon), summing to 20 min.", "r²SCAN relaxation (24 atoms, 90 k-points, spin-polarised, 7 steps): 9.3 min on 32 vCPUs (Intel Xeon).", "r²SCAN single point (12 atoms, 192 k-points, light settings): 27 s on 4 vCPUs (Intel Xeon).", "r²SCAN single point, 4 runs (24 atoms, 96 k-points, spin-polarised, light settings): 40 to 49 s each on 16 vCPUs (Intel Xeon), summing to 3.0 min.", "r²SCAN single point with band energies (12 atoms, 360 k-points, bands at 269 k-points, spin-polarised): 5.4 min on 16 vCPUs (Intel Xeon).", "Together these used 23 vCPU-hours."]}}